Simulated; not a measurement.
{"formula": "MgNi4Al3", "space_group": "R-3m", "property": "orbital make-up of the electronic states", "method": {"name": "r²SCAN, with Löwdin's projections of the states", "program": "our DFT code", "known_error": "In our tests on 61 crystals, our DFT code and VASP agreed within 0.05 eV on a centre and 1 point on a share nine times in ten, but another choice of orbitals often changes a share by 10 to 60% of itself, and typically moves a centre by 0.1 eV, or by 0.3 for an early metal's d and 0.7 for a metal's p."}, "notes": ["Our DFT code projects the states on free atoms' orbitals, made orthogonal by Löwdin's method, and our own script averages over energy, so counts and shares are approximate.", "A shell's centre is the mean energy of the middle 80% of its filled states, over all its element's atoms, and its marks are the means around their 10% and 90% points. Its count includes its share of the bonds, so a formally empty shell has one too.", "Energies are from the Fermi level, and states are counted down to −12 eV, or −17 for Al 3p. A shell may have gaps between its marks, so its centre is a mean and needn't be a level. Weight in a distant band can pull a mark far out, and the centre too.", "Densities of states are of both spins, and are converged to about 5%, except beside narrow peaks and in dips. Those at the Fermi level are averaged over about 0.1 eV, so beside a steep edge they take in its tail.", "The rest of the states lies in shells that aren't named, such as most elements' outer s, or in no orbital, as between the atoms. Most metals' empty p shells aren't projected on, so their neighbours' counts and shares take in part of that weight."], "structure": {"cell": {"a": 4.092, "c": 20.101}, "sites": [["Mg", "3a", 0, 0, 0], ["Ni", "6c", 0, 0, 0.1278], ["Ni", "6c", 0, 0, 0.3788], ["Al", "3b", 0, 0, 0.5], ["Al", "6c", 0, 0, 0.2503]], "relaxed_in": "r²SCAN", "starting_structure": "a calculated one from the Alexandria database"}, "values": {"filled_shells": {"Ni 3d": {"electrons_per_atom": 9.0, "centre_eV": -2.19, "lower_mark_eV": -3.7, "upper_mark_eV": -1.1}, "Al 3p": {"electrons_per_atom": 2.6, "centre_eV": -4.14, "lower_mark_eV": -7.8, "upper_mark_eV": -1.2}}, "states_at_the_fermi_level_per_eV_per_atom": 0.45, "mean_states_per_eV_per_atom_in_ranges_from_the_fermi_level": {"−1.5 to 0 eV": 0.58, "−0.3 to 0 eV": 0.57, "0 to 0.3 eV": 0.38, "0 to 1.5 eV": 0.29}, "shares_at_the_fermi_level_percent": {"Ni 3d": 60, "Al 3p": 24, "the rest": 16}, "states_at_the_fermi_level_per_eV_per_atom_of_its_element": {"Ni 3d": 0.54, "Al 3p": 0.29}}, "ground_state": {"method": "r²SCAN", "program": "our DFT code", "energy_above_hull_meV_per_atom": 12, "magnetic_order": "none"}, "notes_on_the_results": {"notes": ["Within 1.5 eV of the Fermi level the density of states, per eV and atom and averaged over about 0.1 eV, is highest (1.96) at the lower end of that range. Within 1.5 eV of the Fermi level it is lowest (0.19) at the upper end of that range.", "The remaining notes are on the crystal's structure and ground state.", "Another structure of this formula, one built by analogy with a form of Ni₄GaAl₃, in space group P4/mmm, lies 9 meV per atom below the crystal."]}, "run_times": {"this_property": ["Our DFT code, r²SCAN single point with density of states (8 atoms, 10×10×10 k-mesh, 19×19×19 k-mesh for the density of states): 21 s on 16 vCPUs (AMD EPYC)."]}}